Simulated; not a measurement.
{"formula": "CoRhF6", "space_group": "P-1", "property": "band gap and magnetic moments under pressure", "method": {"name": "r²SCAN+U (U = 2.3 eV on Co), from cells of slightly less and more volume with the shape and atoms relaxed, at 0 K", "program": "dft", "known_error": "In our tests of r²SCAN on nine mostly stiff crystals without moments, the gap's dE/d ln V was on average 1.0 eV from the measured one and its dE/dP 7 meV per GPa, though a soft crystal's error per GPa can be many times that, and those tests say nothing of a magnet's slopes."}, "notes": ["The remaining notes are on the crystal's structure and ground state.", "r²SCAN+U can choose the wrong magnetic order, or give one to a crystal that really has none.", "With a U, an order of the d orbitals can distort a crystal far more than it really does."], "caution": "Some of these results are doubtful; see the notes after them.", "structure": {"cell": {"a": 4.939, "b": 4.99, "c": 5.335, "alpha": 62.79, "beta": 62.55, "gamma": 60.72}, "sites": [["Co", "1a", 0, 0, 0], ["Rh", "1h", 0.5, 0.5, 0.5], ["F", "2i", 0.1134, 0.7377, 0.7444], ["F", "2i", 0.2597, 0.5972, 0.2551], ["F", "2i", 0.3981, 0.1069, 0.7483]], "relaxed_in": "r²SCAN+U (U = 2.3 eV on Co)", "starting_structure": "a calculated one from the Open Quantum Materials Database"}, "values": {"gap_slope_with_pressure_meV_per_GPa": -23.4, "gap_slope_with_log_volume_eV": 0.84, "least_direct_gap_slope_with_log_volume_eV": 1.12, "log_moment_slope_with_log_volume": 0.09, "hydrostatic_bulk_modulus_GPa": 35.8}, "ground_state": {"method": "r²SCAN+U", "program": "dft", "energy_above_hull_meV_per_atom": 0, "band_gap_eV": 0.29, "magnetic_order": "antiferromagnetic", "kind_of_order_is_decided_in_this_method": false}, "notes_on_the_results": {"notes": ["With 1% less and more volume (steps of 0.01 in ln V), and the shape and atoms relaxed, in the same magnetic order, the pressure changes by +0.37 and −0.34 GPa, which is a bulk modulus of 35.8 GPa. Each 1% of volume changes a by 0.48%, b by 0.50% and c by 0.18%, and the angles too.", "The r²SCAN+U gap changes by −9 meV when squeezed and by +8 meV when stretched, so dE/d ln V is 0.84 eV and dE/dP is −23.4 meV per GPa.", "The least direct gap changes by −11 meV when squeezed and by +11 meV when stretched, so its dE/d ln V is 1.12 eV and its dE/dP is −31.3 meV per GPa.", "The integral of the spin density's size, which is 0.49 μB per atom, changes by −0.10% when squeezed and by +0.09% when stretched, so d ln m/d ln V is 0.09.", "A slope of under 1 eV in the volume is within the method's error, so even its sign is unsure.", "The remaining notes are on the crystal's structure and ground state.", "The crystal's relaxation began in space group R-3 with 8 atoms in the primitive cell, and didn't keep that symmetry.", "The crystal has moments on Rh, which has no U, and in our tests on such compounds so narrow a gap in r²SCAN+U was typically a seventh of HSE06's.", "The ground state leaves out spin–orbit coupling, which is strong on Rh, and can change or remove the moments, and with them the order and any gap."]}, "run_times": {"this_property": ["r²SCAN+U relaxation in a fixed cell, 9 runs (16 atoms, 200 k-points, spin-polarised): from 29 s (1 step) to 70 s (6 steps) on 16 vCPUs (AMD EPYC), summing to 7.5 min.", "r²SCAN+U single point with band energies, 3 runs (16 atoms, 200 k-points, spin-polarised): from 37 s (bands at 294 k-points) to 54 s (bands at 305 k-points) on 16 vCPUs (AMD EPYC), summing to 2.1 min.", "Together these used 2.6 vCPU-hours."]}}